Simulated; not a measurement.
{"formula": "Sr2AgBiO6", "space_group": "P2_1/c", "property": "lattice thermal conductivity", "of": {"temperature_K": 300}, "method": {"name": "the phonons' Boltzmann equation with three-phonon, four-phonon and isotope scattering, and wave-like tunnelling between branches, on forces from r²SCAN", "program": "The DFT code, phono3py 4.13 and FourPhonon 1.3, with our own scripts for the force constants", "known_error": "In our test of r²SCAN near 300 K on 44 crystals that are bonded in three dimensions, it lay typically 13% above single crystals' measured values and 50% above polycrystals', and one in ten was off by a factor of 2."}, "notes": ["The crystal is taken as perfectly ordered, and any mixing of its elements on one kind of site, as in a solid solution, would usually lower the conductivity, and greatly if their masses differ widely.", "The conductivity is a mean over directions, for the perfect lattice as it is at 0 K, whether or not that survives to this temperature.", "The force constants were fitted to the forces in 70 randomly displaced supercells, with Born charges found by perturbation theory with r²SCAN.", "The strongest bonds set the cubic forces' share, which says little of a loosely held atom.", "The carriers' medians are weighted by the heat that each mode carries, and that of the free path needn't be the product of the other two. These medians follow whichever modes still carry the heat, so more scattering can raise them.", "Branches are counted from the lowest at each wavevector.", "The phonons' mesh has 315 wavevectors, and a listed mode's share of the heat is that of all its equivalent wavevectors together. The modes nearest Γ also stand for the longer waves that the mesh misses, so their shares, and those of the lowest frequencies, depend on the mesh.", "Tunnelling between branches is in the conductivity, and is left out of the shares of the heat and of the medians.", "Wavevectors q are in the reciprocal axes of the conventional cell.", "The vibrations are calculated without spin–orbit coupling, which can shift them with such heavy atoms.", "The remaining notes are on the crystal's structure and ground state.", "In our tests on oxides and fluorides of Cu or Ag that is beyond divalent, the gap in r²SCAN was typically 45 to 65% narrower than HSE06's, which may itself be too wide."], "values": {"conductivity_W_per_m_K": 4.6, "conductivity_by_axis_W_per_m_K": {"a": 5.3, "b": 4.8, "c": 4.0}, "principal_conductivities_W_per_m_K": [3.6, 4.8, 5.3], "isotopically_pure_conductivity_W_per_m_K": 4.6, "conductivity_in_100_nm_grains_W_per_m_K": 3.1, "conductivity_by_axis_within_one_100_nm_grain_W_per_m_K": {"a": 3.5, "b": 3.3, "c": 2.7}, "frequency_below_which_heat_is_carried_in_100_nm_grains_cm-1": {"50%": 55, "90%": 157}, "percent_of_heat_by_the_lowest_three_branches_in_100_nm_grains": 59, "lattice_thermal_diffusivity_mm2_per_s": 2.0, "isochoric_heat_capacity_MJ_per_m3_K": 2.28, "heat_carriers": {"median_free_path_nm": 39, "median_speed_km_per_s": 2.3, "median_lifetime_ps": 14, "percent_of_heat_capacity_that_carries_half_the_heat": 0.84}, "frequency_below_which_heat_is_carried_cm-1": {"50%": 43, "90%": 123}, "percent_of_heat_by_frequency_cm-1": {"0 to 25": 18, "25 to 50": 39, "50 to 75": 21, "75 to 100": 8, "100 to 125": 4, "125 to 150": 3, "150 to 175": 1, "175 to 200": 1, "200 to 225": 1, "over 225": 4}, "percent_of_heat_by_branch": {"1": 29, "2": 23, "3": 19, "4": 6, "5": 4, "6": 3, "7 to 60": 17}, "modes_that_carry_the_most_heat": [{"branch": 3, "at": "q = (0, 1/7, 0)", "equivalent_wavevectors": 2, "frequency_cm-1": 43, "speed_km_per_s": 4.8, "lifetime_ps": 27, "percent_of_heat": 2.9}, {"branch": 1, "at": "q = (0, 0, 1/5)", "equivalent_wavevectors": 2, "frequency_cm-1": 17, "speed_km_per_s": 4.2, "lifetime_ps": 51, "percent_of_heat": 2.8}, {"branch": 3, "at": "q = (1/9, 0, −1/5)", "equivalent_wavevectors": 2, "frequency_cm-1": 31, "speed_km_per_s": 4.0, "lifetime_ps": 42, "percent_of_heat": 2.4}, {"branch": 2, "at": "q = (1/9, 0, −1/5)", "equivalent_wavevectors": 2, "frequency_cm-1": 21, "speed_km_per_s": 3.0, "lifetime_ps": 74, "percent_of_heat": 2.4}, {"branch": 3, "at": "q = (0, 0, 1/5)", "equivalent_wavevectors": 2, "frequency_cm-1": 24, "speed_km_per_s": 3.8, "lifetime_ps": 47, "percent_of_heat": 2.1}, {"branch": 2, "at": "q = (0, 1/7, 0)", "equivalent_wavevectors": 2, "frequency_cm-1": 28, "speed_km_per_s": 3.2, "lifetime_ps": 44, "percent_of_heat": 2.0}, {"branch": 1, "at": "q = (1/9, 1/7, −1/5)", "equivalent_wavevectors": 4, "frequency_cm-1": 25, "speed_km_per_s": 2.2, "lifetime_ps": 57, "percent_of_heat": 1.9}, {"branch": 2, "at": "q = (0, 1/7, 1/5)", "equivalent_wavevectors": 4, "frequency_cm-1": 30, "speed_km_per_s": 2.7, "lifetime_ps": 38, "percent_of_heat": 1.9}], "heat_capacity_weighted_anharmonic_linewidth_percent_of_frequency": 2.6, "cubic_forces_at_classical_thermal_displacements_percent_of_harmonic": 18, "four_phonon_percent_of_heat_carrying_phonons_scattering": 6, "tunnelling_percent_of_conductivity": 8}, "structure": {"cell": {"a": 5.346, "b": 5.633, "c": 11.174, "beta": 117.14}, "sites": [["Ag", "2a", 0, 0, 0], ["Sr", "4e", 0.2864, 0.0354, 0.7541], ["Bi", "2d", 0.5, 0, 0.5], ["O", "4e", 0.2113, 0.0169, 0.3025], ["O", "4e", 0.2755, 0.7334, 0.0696], ["O", "4e", 0.3344, 0.2161, 0.0719]], "relaxed_in": "r²SCAN", "starting_structure": "a calculated one from the Alexandria database"}, "ground_state": {"method": "r²SCAN", "program": "dft", "energy_above_hull_meV_per_atom": 46, "magnetic_order": "none"}, "notes_on_the_results": {"notes": ["The direction of the lowest principal value lies 1° from the normal to a and b.", "The conductivity would be 7% higher without four-phonon scattering, and 1% lower in the relaxation-time approximation.", "Our own correction for the longest sound waves, which phono3py's mesh samples poorly, gives 14% of the conductivity.", "The grains' walls are taken to scatter every phonon. The conductivity in grains includes 0.37 W/(m K) of tunnelling, which was calculated again with the walls' scattering added to the modes' widths. The values by axis within one grain include tunnelling.", "Tunnelling isn't calculated again for the mean values without four-phonon scattering and with one isotope of each element, but is held at 0.36 W/(m K).", "By the fitted force constants, the lowest optical mode at Γ is 62 cm⁻¹, moving the atoms mostly along a, with 47% of its kinetic energy on Bi, 21% on Ag, 19% on Sr and 14% on O; and the lowest mode of the waves that double the cell, at q = (1/2, 0, 0), is 35 cm⁻¹, moving the atoms mostly along c, with 46% of its kinetic energy on Bi, 34% on Sr and 19% on O. Under 40 cm⁻¹ the fit can be off by tens of cm⁻¹, and can hide a weak instability. A mode can be low because its atoms are heavy, so these shares needn't show which atom is held most loosely.", "A separate calculation of its harmonic spectrum, by frozen waves, found no imaginary mode at its own wavevectors."]}, "run_times": {"this_property": ["Drawing of randomly displaced supercells: 2 s on 4 vCPUs (AMD EPYC).", "r²SCAN single point, 74 runs: from 12 s (60 atoms, 12 k-points) to 95 s (100 atoms, 12 k-points) on 16 vCPUs, summing to 46 min.", "r²SCAN DFPT permittivity and Born charges with their ground state (20 atoms, 48 k-points, further k-points of its own for the field's response): 45 s on 16 vCPUs (Intel Xeon).", "phono3py and FourPhonon, phonon Boltzmann transport with three-phonon scattering and randomly sampled four-phonon processes, after a fit of force constants to given forces (20 atoms, 315 three-phonon q-points): 5.5 min on 16 vCPUs (AMD EPYC).", "Together these used 14 vCPU-hours."]}}